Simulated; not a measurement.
{"formula": "Co4Ni2Pd3", "space_group": "C2/m", "property": "band gap", "method": {"name": "HSE06, without phonons or spin–orbit coupling", "program": "dft", "known_error": "In our tests HSE06 closed several narrow gaps, of up to 0.3 eV, and an optical one of 0.75 eV. A zero can also be false where the real crystal has a lower symmetry."}, "notes": ["The remaining notes are on the crystal's structure and ground state.", "r²SCAN puts the magnetic metals Cr, Fe and Co too low in energy beside many of their compounds, so one that has been made can seem unstable, most of all where that element is among its competing phases.", "r²SCAN can give a metal moments that are too large, or that the real one lacks, and can choose the wrong order."], "structure": {"cell": {"a": 10.929, "b": 3.663, "c": 5.811, "beta": 108.39}, "sites": [["Co", "4i", 0.1229, 0, 0.6812], ["Co", "4i", 0.3225, 0, 0.0013], ["Ni", "4i", 0.2257, 0, 0.3311], ["Pd", "2a", 0, 0, 0], ["Pd", "4i", 0.4387, 0, 0.6591]], "relaxed_in": "r²SCAN", "starting_structure": "a calculated one from the Alexandria database"}, "values": {"band_gap_eV": 0.0}, "ground_state": {"method": "r²SCAN", "program": "dft", "energy_above_hull_meV_per_atom": 70, "band_gap_eV": 0.0, "magnetic_order": "ferromagnetic"}, "repeats": [{"of": "relaxation and ground state", "report": ["It gave no result. It was stopped before it finished."], "run_times": {"this_calculation": ["The learned potential PET-OMat, finite-difference Hessian to precondition DFT's relaxation, 5 runs: from 10 s (9 atoms) to 15 s (18 atoms) on 4 vCPUs, summing to 64 s."]}}], "notes_on_the_results": {"notes": ["Neither spin has a gap at the Fermi level in HSE06."]}, "run_times": {"this_property": ["HSE06 single point with band energies (9 atoms, 144 k-points, bands at 13 k-points, spin-polarised): 81 s on 16 vCPUs (AMD EPYC).", "HSE06 single point (9 atoms, 144 k-points, spin-polarised): 58 s on 16 vCPUs (AMD EPYC).", "Together these used 37 vCPU-minutes."]}}